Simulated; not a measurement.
{"formula": "Sr2AgFe2N3", "space_group": "C2/c", "property": "electric field gradients and quadrupole couplings", "method": {"name": "r²SCAN", "program": "dft", "known_error": "In our tests on 74 crystals, none a known magnet or with a U, 83 quadrupole couplings lay typically 10% from the measured ones, but small ones can be far off, and in four salts with nearly degenerate d orbitals Fe's Mössbauer splittings were mostly 1.6 to 3 times too large."}, "notes": ["The gradients are for atoms at rest. Vzz is the tensor's principal value of largest size. A coupling is the size of eQVzz/h, for the isotope's tabulated quadrupole moment Q (Stone, IAEA, INDC(NDS)-0833, 2021). A site's number counts its element's sites in the structure's order.", "The gradients are those of the magnetic state, whose order, uneven filling of the orbitals or slight distortion can give a site a gradient or an asymmetry that the structure's symmetry forbids. Where it makes a site's atoms differ, the largest is given. An NQR line leaves out the hyperfine field of that order, which would split it.", "The remaining notes are on the crystal's structure and ground state.", "r²SCAN can choose the wrong magnetic order, or give one to a crystal that really has none.", "r²SCAN puts the magnetic metals Cr, Fe and Co too low in energy beside many of their compounds, so this crystal's energy above the hull may be too high."], "caution": "The crystal's structure or ground state is in some doubt; see the notes after the results.", "values": {"sites": {"Ag": {"Vzz_1e21_V_per_m2": -20.3, "asymmetry": 0.09}, "Sr": {"Vzz_1e21_V_per_m2": -5.09, "asymmetry": 0.68, "isotope": "87Sr", "quadrupole_coupling_size_MHz": 37.5, "highest_NQR_line_MHz": 6.01}, "Fe": {"Vzz_1e21_V_per_m2": 9.81, "asymmetry": 0.76}, "N1": {"Vzz_1e21_V_per_m2": 2.16, "asymmetry": 0.32, "Vzz_axis": "at 87° to its shortest bond (to Fe)", "isotope": "14N", "quadrupole_coupling_size_MHz": 1.07, "highest_NQR_line_MHz": 0.887}, "N2": {"Vzz_1e21_V_per_m2": 3.92, "asymmetry": 0.6, "Vzz_axis": "at 89° to its shortest bond (to Fe)", "isotope": "14N", "quadrupole_coupling_size_MHz": 1.94, "highest_NQR_line_MHz": 1.74}}}, "structure": {"cell": {"a": 6.74, "b": 11.357, "c": 6.721, "beta": 90.94}, "sites": [["Ag", "4e", 0, 0.1829, 0.25], ["Sr", "8f", 0.2515, 0.4326, 0.102], ["Fe", "8f", 0.1287, 0.297, 0.6069], ["N", "4e", 0, 0.5868, 0.25], ["N", "8f", 0.15, 0.136, 0.5338]], "relaxed_in": "r²SCAN", "starting_structure": "a calculated one from the Open Quantum Materials Database"}, "ground_state": {"method": "r²SCAN", "program": "dft", "energy_above_hull_meV_per_atom": 18, "magnetic_order": "antiferromagnetic"}, "notes_on_the_results": {"notes": ["By Löwdin's projections, N1's p orbital along the axis of Vzz holds 1.41 electrons, and the two across it 1.44 each on average; N2's p orbital along the axis of Vzz holds 1.36 electrons, and the two across it 1.47 each on average. These counts move charge from anions to cations, so they compare only between sites with like neighbours, and to about 0.03 electron. In our tests an imbalance of under 0.2 electron followed the gradient poorly.", "The remaining notes are on the crystal's structure and ground state.", "Without a U, the gap in r²SCAN of a compound with moments on an open d shell can be several times too narrow."]}, "run_times": {"this_property": ["r²SCAN single point with electric field gradients (32 atoms, 72 k-points, spin-polarised): 52 s on 16 vCPUs (AMD EPYC).", "r²SCAN single point (32 atoms, 72 k-points, spin-polarised): 81 s on 16 vCPUs (AMD EPYC).", "Together these used 35 vCPU-minutes."]}}